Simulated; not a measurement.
{"formula": "K2CuNbS4", "space_group": "Fddd", "property": "the band gap in LAK, TASK, mTASK or HLE17, semilocal stand-ins for a hybrid", "method": {"name": "a meta-GGA made for gaps, starting from the crystal as relaxed in r²SCAN+rVV10", "program": "VASP 6.6.1", "settings": {"functional": "LAK"}, "run_in": "LAK", "in_general": "Each meta-GGA is self-consistent on the ground state's structure and magnetic order, without spin–orbit coupling. In our tests against measured gaps, mean errors for s–p semiconductors and wide-gap insulators were: TASK +0.1 and −0.5 eV, mTASK +0.4 and +0.5, LAK −0.2 and −2.4, HLE17 −0.3 and −1.7, and r²SCAN −0.6 and −2.5. All were low for oxides with empty d shells, and TASK averaged −0.7 in oxides and fluorides. VASP gives the levels, and our own scripts find the band edges. Any check in GPAW calls Libxc through a wrapper of our own for LAK and HLE17, and makes some of its PAW files afresh."}, "structure": {"origin_choice": 2, "cell": {"a": 5.525, "b": 12.969, "c": 22.868}, "sites": [["K", "16g", 0.125, 0.125, 0.446], ["Cu", "8a", 0.125, 0.125, 0.125], ["Nb", "8b", 0.125, 0.125, 0.625], ["S", "32h", 0.1196, 0.2732, 0.9313]], "relaxed_in": "r²SCAN+rVV10", "starting_structure": "a measured one from the Crystallography Open Database"}, "values": {"band_gap_in_LAK_in_eV": 2.3, "excess_of_the_least_direct_gap_over_the_band_gap_in_LAK_in_eV": 0.17}, "notes_on_the_results": {"notes": ["Band gap in LAK, by VASP, on the structure that r²SCAN+rVV10 gave: 2.30 eV, indirect, from a point near k = (0.47, 0, 0) to a point near k = (0, 0, 0.72). The least direct gap is 2.47 eV, at a point near k = (0.46, 0, 0). Here k is in the reciprocal axes of the conventional cell.", "Band gap in r²SCAN+rVV10 itself, by our DFT code in the ground state: 2.20 eV, indirect, from a point near k = (0.47, 0, 0) to a point near k = (0, 0, 0.72)."]}, "run_times": {"this_calculation": ["VASP, LAK ground state and band-edge search (16 atoms, 20 k-points): 16 min on 16 vCPUs (AMD EPYC)."]}}